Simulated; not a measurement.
{"formula": "YbSe", "space_group": "Fm-3m", "property": "relaxed structure and ground state", "method": {"name": "OFR2", "program": "VASP 6.6.1", "in_general": "The crystal is relaxed with density functional theory in VASP, a plane-wave PAW code, using OFR2, a meta-GGA functional that takes the density's Laplacian in place of the orbitals' kinetic energy, with spin. DFT starts from a learned potential's guess (PET-MAD or PET-OMat) where that lies near the starting structure, and from the starting structure too where the guess goes far. A few collinear magnetic orders are tried wherever a moment survives, and the relaxation keeps the starting symmetry unless such an order lowers it. All this is at 0 K, for perfectly ordered crystals, without zero-point energy, spin–orbit coupling, a Hubbard U or long-range dispersion forces. VASP gives the energies, forces and stresses, and our own optimiser moves the atoms and the cell, with the stress corrected for the finite cutoff. In our tests 14 of 17 magnets with up to four atoms gave a result, for 4 to 38 core-hours each, and most larger ones hadn't after three hours on 16 CPUs. Its stress missed its energy's slope by enough to move the volumes of elemental H, Mn and Fe by 4 to 5%, and its forces on Zr were noisy by up to 0.08 eV/Å. Two elements that it doesn't take here converged in it to energies that seem too low by over 0.1 eV per atom, and a compound could do the same.", "caveats": ["In our tests this functional took one or more elements, which it isn't run on, to energies that seem too low by over 0.1 eV per atom. A compound could do the same."]}, "caution": "Some of these results are doubtful; see the notes after them.", "values": {"volume_Å3_per_atom": 23.6, "density_g_per_cm3": 8.87, "formation_energy_eV_per_atom": -2.108, "band_gap_eV": 0.0, "magnetic_order": "none"}, "structure": {"cell": {"a": 5.737}, "sites": [["Yb", "4a", 0, 0, 0], ["Se", "4b", 0.5, 0.5, 0.5]], "relaxed_in": "OFR2", "starting_structure": "a measured one from the Crystallography Open Database", "before_relaxation": {"space_group": "Fm-3m", "cell": {"a": 5.867}, "sites": [["Yb", "4a", 0, 0, 0], ["Se", "4b", 0.5, 0.5, 0.5]]}}, "measured": ["Measured at an unlisted temperature: a = 5.867 Å (Wyckoff, Crystal Structures, volume 1, 1963; COD 9008774). The relaxed volume is 6.5% smaller."], "notes_on_the_results": {"notes": ["Relaxed YbSe: space group Fm-3m, 2 atoms in the primitive cell, 23.60 Å³ per atom, 8.87 g/cm³", "Neighbours: Yb has 6 Se at 2.87 Å [YbSe₆ octahedron]. Se has 6 Yb at 2.87 Å.", "Formation energy: −2.108 eV per atom, from fcc Yb (space group Fm-3m) and trigonal Se (space group P3_121).", "Magnetism: no moments. No lower state came from starting with parallel spins.", "Band gap (OFR2): none, as the valence and conduction bands overlap, by at least 0.16 eV. The density of states at the Fermi level, averaged over about 0.1 eV, is 0.54 per eV per atom. But OFR2 puts ytterbium's filled 4f states too high, which often closes a gap. The electrons here nearly fill whole bands, so the real crystal may well be a semiconductor."], "on_the_method": {"caveats": ["The density of states at the Fermi level, averaged over about 0.1 eV, is 0.54 per eV per atom. But OFR2 puts ytterbium's filled 4f states too high, which often closes a gap."]}}, "run_times": {"this_calculation": ["VASP, OFR2 single point, 3 runs (2 atoms, light settings): from 29 s (1,024 k-points) to 46 s (1,024 k-points, spin-polarised) on 4 vCPUs (AMD EPYC), summing to 2.0 min.", "The learned potential PET-OMat, finite-difference Hessian to precondition DFT's relaxation, 2 runs (2 atoms): 7 s each on 4 vCPUs (AMD EPYC).", "VASP, OFR2 relaxation, 2 runs (2 atoms): 2.4 min (13×13×13 k-mesh, 3 steps) and 5.0 min (1,024 k-points, 5 steps) on 4 vCPUs (AMD EPYC).", "VASP, OFR2 single point with band energies (2 atoms, 1,024 k-points, bands at 96 k-points): 58 s on 4 vCPUs (AMD EPYC).", "Together these used 42 vCPU-minutes."]}}